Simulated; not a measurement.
{"formula": "Li2O2", "space_group": "P6_3/mmc", "property": "barrier to an ion's migration", "of": {"ion": "Li", "charge": 1, "mechanism": "vacancy", "path": "the easiest"}, "method": {"name": "HSE06 in a supercell, on paths from nudged elastic bands in the learned potential PET-MAD", "program": "The DFT code, with UPET 0.3.1 and ASE 3.30 for the paths", "known_error": "In our tests on 21 barriers of charged defects in insulators, nearly all of them vacancies, HSE06 missed the measured one by 0.16 eV on average and was too low in 17, where r²SCAN missed by 0.13 eV."}, "notes": ["The barrier is the least energy, above the lowest form of one isolated vacancy, at which the hops that were found join into an endless path. The energy to make the vacancy, its binding to other defects, and zero-point motion are left out.", "The supercell has 72 atoms and repeats every 9.3 Å, with the crystal's lattice held. The vacancy is made by removing Li⁺, against a uniform background charge, so no polaron goes with it. The lattice is r²SCAN's, and HSE06's own could give another barrier. The potential has no notion of charge, so its own energies may be those of another charge.", "The potential's own values and the size corrections come from structures that the learned potential PET-MAD relaxed and DFT didn't. The potential was trained on r²SCAN, and has no notion of charge.", "Each energy has its own size correction, for the strain between the defect and its periodic copies, which the potential finds in a cell of 288 atoms.", "HSE06 samples the supercell's whole zone with one special k-point.", "An element's sites are numbered in the order in which the structure lists them.", "Fixed settings of the search for hops, unless a run says otherwise: BFGS relaxes the defect's forms to 0.015 eV/Å or for 150 steps, whichever comes first. A band starts with 5 to 9 images between its ends, and has springs of 1 eV/Å² and the improved tangent. FIRE moves it to 0.3 eV/Å or for 25 steps, and then, with its top image climbing and looser limits for the others, to 0.04 eV/Å or for 80 steps. A band that passes a resting place is split there. A top image that hasn't settled is then moved on its own, by BFGS. A hop is given up if its ends relax to other places, if over 0.12 eV/Å is left on its top image, or if an atom jumps over 2.2 Å between images. In a larger cell BFGS relaxes each form and saddle to 0.01 eV/Å or for 110 steps, with a saddle kept from moving along its band. Any band still running 120 minutes into the search is stopped, and so is any relaxation at 180 minutes.", "Fixed settings of DFT's correction of a hop: it takes up to 10 quasi-Newton steps, which start from the potential's force constants and move no atom over 0.2 Å. They end once the next is predicted to change the energy by under 0.02 eV, or 0.06 after the last that is allowed, and that change is added. A saddle whose first forces reach 0.15 eV/Å (rms) is also tested by a step off it, if any step is left. HSE06 takes its own such steps after the semilocal functional's, from that one's geometry and force constants wherever it has settled the cell.", "The remaining notes are on the crystal's structure and ground state.", "The gap in r²SCAN is typically 20 to 30% too narrow, by our tests."], "caution": "Some of these results are doubtful; see the notes after them.", "structure": {"cell": {"a": 3.112, "c": 7.595}, "sites": [["Li", "2a", 0, 0, 0], ["Li", "2c", "1/3", "2/3", 0.25], ["O", "4f", "1/3", "2/3", 0.6494]], "relaxed_in": "r²SCAN", "starting_structure": "a calculated one from the Materials Project"}, "values": {"barrier_eV": 0.35, "path_crosses_the_crystal": "in all three directions", "hops_calculated_in_DFT": [{"between": "Li2 and Li1", "length_Å": 2.61, "saddle_above_the_lowest_form_eV": 0.35}], "energy_above_the_lowest_form_eV": {"Li2": 0.0, "Li1": 0.02}, "neighbours_of_the_moving_ion": {"at_the_limiting_saddle": "3 O at 1.80 to 1.98 Å, 1 more O at 2.33 Å and 2 Li at 2.40 Å", "nearest_other_atom_there": "O at 2.55 Å", "nearest_O_there_had_they_not_moved": "1.63 to 1.98 Å", "nearest_O_when_it_is_on_its_lattice_site": "6 at 2.12 Å"}, "size_correction_in_the_barrier_eV": -0.02, "by_the_learned_potential_alone": {"barrier_eV": 0.4, "energies_along_the_limiting_hop_without_size_correction_eV": [0.0, 0.1, 0.3, 0.42, 0.33, 0.13, 0.01], "limiting_hop_bows_by_Å": 0.3}}, "measured": ["The measured activation energy for migration of its Li atoms is 0.95 eV, an activation energy that may include making the defects, from 423 to 473 K, from the ionic conductivity, on a polycrystal (quoted by Dunst et al., Energy & Environmental Science, 2014).", "An activation energy can include the energy of making or freeing the defect that moves, and is a mean over the paths that are taken."], "ground_state": {"method": "r²SCAN", "program": "dft", "energy_above_hull_meV_per_atom": 0, "magnetic_order": "none"}, "notes_on_the_results": {"notes": ["As the potential relaxes it, without DFT, the vacancy is lowest at Li2. It is 0.02 eV higher at Li1.", "For comparison, r²SCAN by the DFT code puts the limiting saddle 0.39 eV above the same form of the vacancy, with the same correction for the cell's size, where HSE06 has 0.35.", "On the vacancy as r²SCAN had relaxed it, HSE06 found forces of 0.52 eV/Å (rms), and took 1 step, which moved atoms by up to 0.03 Å. On the saddle as r²SCAN had relaxed it, HSE06 found forces of 0.52 eV/Å (rms), and took 1 step, which moved atoms by up to 0.05 Å.", "In the supercell the potential has 0.42 eV for the saddle that limits its own easiest path, and on the same structures, with no atom moved, a second potential, PET-OMat, has 0.45 eV.", "The search follows a limited number of forms and hops, and can miss a lower path. Of 3 candidate hops, 1 was followed to a saddle."]}, "run_times": {"this_property": ["HSE06 single point, 8 runs: from 6 s (8 atoms, 108 k-points) to 20 s (71 atoms, 1 k-point, charged cell) on 16 vCPUs (AMD EPYC), summing to 2.0 min.", "r²SCAN single point, 8 runs: from 2 s (8 atoms, 108 k-points) to 6 s (71 atoms, 1 k-point, charged cell) on 4 vCPUs (AMD EPYC), summing to 40 s.", "The learned potential PET-MAD, relaxations and nudged elastic bands for a vacancy's hops (71 atoms, at least 1 path, minima and saddles relaxed again with 287 atoms): 2.5 min on 16 vCPUs (AMD EPYC).", "The learned potential PET-MAD, finite-difference Hessian to precondition DFT's steps, 3 runs (71 atoms): 46 to 57 s each on 4 vCPUs, summing to 2.5 min.", "Together these used 85 vCPU-minutes."]}}